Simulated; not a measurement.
{"formula": "AgVO3", "space_group": "Cm", "property": "orbital make-up of the electronic states", "method": {"name": "r²SCAN, with Löwdin's projections of the states", "program": "our DFT code", "known_error": "In our tests on 61 crystals, our DFT code and VASP agreed within 0.05 eV on a centre and 1 point on a share nine times in ten, but another choice of orbitals often changes a share by 10 to 60% of itself, and typically moves a centre by 0.1 eV, or by 0.3 for an early metal's d and 0.7 for a metal's p."}, "notes": ["Our DFT code projects the states on free atoms' orbitals, made orthogonal by Löwdin's method, and our own script averages over energy, so counts and shares are approximate.", "A shell's centre is the mean energy of the middle 80% of its filled states, over all its element's atoms, and its marks are the means around their 10% and 90% points. Its count includes its share of the bonds, so a formally empty shell has one too.", "What a shell has below the lowest energy that is counted, as in the 2s bands of N, O and F, is left out, so its count can be short.", "Energies are from the valence-band top, and states are counted down to −12 eV. A shell may have gaps between its marks, so its centre is a mean and needn't be a level. Weight in a distant band can pull a mark far out, and the centre too.", "The shares of the highest filled and the lowest empty state are means over any states that are degenerate with them. Those within 0.3 eV can differ, since a flatter band nearby can outweigh that state.", "The rest of the states lies in shells that aren't named, such as most elements' outer s, or in no orbital, as between the atoms. Most metals' empty p shells aren't projected on, so their neighbours' counts and shares take in part of that weight.", "The remaining notes are on the crystal's structure and ground state.", "r²SCAN puts Cu's and Ag's filled d levels too high, so such a compound's gap is typically 0.8 to 1.5 eV too narrow, and can close."], "structure": {"cell": {"a": 18.102, "b": 3.553, "c": 8.012, "beta": 104.64}, "sites": [["Ag", "2a", 0, 0, 0], ["Ag", "2a", 0.0988, 0, 0.7311], ["Ag", "2a", 0.2973, 0, 0.908], ["Ag", "2a", 0.5508, 0, 0.3697], ["V", "2a", 0.2293, 0, 0.4303], ["V", "2a", 0.4204, 0, 0.6383], ["V", "2a", 0.6772, 0, 0.0944], ["V", "2a", 0.8718, 0, 0.3021], ["O", "2a", 0.1427, 0, 0.4644], ["O", "2a", 0.2005, 0, 0.1529], ["O", "2a", 0.2894, 0, 0.6248], ["O", "2a", 0.3601, 0, 0.3651], ["O", "2a", 0.4278, 0, 0.8517], ["O", "2a", 0.5129, 0, 0.6302], ["O", "2a", 0.5851, 0, 0.104], ["O", "2a", 0.6711, 0, 0.8814], ["O", "2a", 0.7388, 0, 0.3607], ["O", "2a", 0.8125, 0, 0.1024], ["O", "2a", 0.8988, 0, 0.575], ["O", "2a", 0.9586, 0, 0.27]], "relaxed_in": "r²SCAN", "starting_structure": "a calculated one from the Materials Project"}, "values": {"filled_shells": {"Ag 4d": {"electrons_per_atom": 9.8, "centre_eV": -1.77, "lower_mark_eV": -4.0, "upper_mark_eV": -0.5}, "V 3d": {"electrons_per_atom": 2.9, "centre_eV": -4.19, "lower_mark_eV": -5.8, "upper_mark_eV": -1.1}, "O 2p": {"electrons_per_atom": 4.8, "centre_eV": -3.58, "lower_mark_eV": -5.5, "upper_mark_eV": -1.2}}, "shares_within_0.3_eV_of_the_valence_band_top_percent": {"Ag 4d": 52, "O 2p": 39, "V 3d": 6, "the rest": 3}, "shares_within_0.3_eV_of_the_conduction_band_bottom_percent": {"V 3d": 76, "O 2p": 16, "Ag 4d": 1, "the rest": 7}, "shares_of_the_highest_filled_state_percent": {"Ag 4d": 49, "O 2p": 45, "V 3d": 3, "the rest": 2}, "shares_of_the_lowest_empty_state_percent": {"V 3d": 79, "O 2p": 11, "Ag 4d": 1, "the rest": 9}}, "ground_state": {"method": "r²SCAN", "program": "our DFT code", "energy_above_hull_meV_per_atom": 0, "magnetic_order": "none"}, "run_times": {"this_property": ["Our DFT code, r²SCAN single point with density of states (20 atoms, 196 k-points, 1,792-point k-mesh for the density of states): 2.1 min on 16 vCPUs (AMD EPYC)."]}}